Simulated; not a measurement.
{"formula": "Sr2EuSbO6", "space_group": "P2_1/c", "property": "relaxed structure and formation energy", "method": {"name": "r²SCAN", "program": "dft", "known_error": "On oxides and halides in our tests, it missed measured formation enthalpies by 0.07 eV per atom and volumes by 1% on average. Its competing phases and elements may have used any of our builds. Put on one zero, their energies agreed within 0.13 meV per atom in nine of ten, but about one magnetic run in fifty ended in another state."}, "notes": ["A learned potential took the relaxation's first steps, and DFT finished it. No distortion of lower symmetry was looked for, except any that an order of spins or orbitals brings, so the crystal may be unstable against one.", "The values with spin–orbit coupling rest on a further run, with no atom moved and the spins started along c. All the others leave it out.", "The hull is built from a list of measured and predicted phases of these elements, in the same method. Most of those were relaxed by a learned potential and then loosely by DFT, which in a few left the potential's cell as it was.", "A label such as O1 counts that element's sites, in the structure's order.", "r²SCAN puts Eu's filled 4f levels too high, which narrows the gap of a compound of divalent Eu or closes it, and its volume can be 5% too small. It also binds trivalent Eu too weakly, by about 0.6 eV for each Eu atom beyond its usual error, in our test against measurement.", "Beside the open 4f shell of trivalent Ce, Eu or Yb, the gap in r²SCAN usually opens at the 4f levels, and was 4 to 8 times too narrow in our tests on five oxides.", "r²SCAN can choose the wrong magnetic order, or give one to a crystal that really has none."], "caution": "Some of these results are doubtful; see the notes after them.", "values": {"formation_energy_eV_per_atom": -2.736, "energy_above_hull_meV_per_atom": 0, "cohesive_energy_eV_per_atom": 5.27, "band_gap_eV": 0.57, "gap_is_direct": false, "least_direct_gap_eV": 0.67, "density_g_per_cm3": 6.27, "volume_Å3_per_atom": 14.42, "magnetic_order": "ferromagnetic", "kind_of_order_is_decided_in_this_method": true, "net_moment_μB_per_formula_unit": 6.0, "formation_energy_with_spin_orbit_eV_per_atom": -2.739, "band_gap_with_spin_orbit_eV": 0.55, "dimensions_of_bonding": 3, "is_polar": false, "nearest_neighbours_Å": {"Sb–O": 1.99, "Eu–O": 2.28, "Sr–O": 2.53}, "neighbours": {"Sr": "8 O at 2.53 to 2.96 Å [2 more O at 3.39 to 3.40 Å]", "Eu": "6 O (2 at 2.28, 2 at 2.29 and 2 at 2.30 Å) [EuO₆ octahedron]", "Sb": "6 O (2 at 1.99 and 4 at 2.00 Å) [SbO₆ octahedron]", "O1": "1 Sb at 1.99 Å, 1 Eu at 2.28 Å and 3 Sr (1 at 2.56, 1 at 2.80 and 1 at 2.96 Å)", "O2": "1 Sb at 2.00 Å, 1 Eu at 2.30 Å and 3 Sr (1 at 2.54, 1 at 2.79 and 1 at 2.96 Å)", "O3": "1 Sb at 2.00 Å, 1 Eu at 2.29 Å and 2 Sr at 2.53 and 2.64 Å"}, "shortest_distances_of_other_pairs_Å": {"Sr–Sb": 3.44, "Sr–Eu": 3.44}, "lowest_mixture_of_other_formulas": [{"formula": "Sr6Sb2O11", "space_group": "P1", "share_of_atoms": 0.633, "formation_energy_eV_per_atom": -2.655, "structure_is_by_analogy": true}, {"formula": "Eu3SbO7", "space_group": "Cmcm", "share_of_atoms": 0.367, "formation_energy_eV_per_atom": -2.771, "structure_is_from": "the Materials Project"}], "energy_above_that_mixture_meV_per_atom": -38}, "measured": ["Measured on Sr2EuSbO6 (tetragonal): density 6.3 g/cm³."], "structure": {"cell": {"a": 5.86, "b": 5.924, "c": 10.199, "beta": 125.44}, "sites": [["Sr", "4e", 0.2409, 0.0376, 0.7504], ["Eu", "2a", 0, 0, 0], ["Sb", "2d", 0.5, 0, 0.5], ["O", "4e", 0.1884, 0.1961, 0.4587], ["O", "4e", 0.2603, 0.7282, 0.4516], ["O", "4e", 0.3523, 0.0278, 0.2684]], "relaxed_in": "r²SCAN", "before_relaxation": {"source": "a calculated one from the Open Quantum Materials Database", "space_group": "P2_1/c", "cell": {"a": 5.857, "b": 6.001, "c": 10.159, "beta": 124.95}, "sites": [["Sr", "4e", 0.233, 0.0504, 0.7477], ["Eu", "2a", 0, 0, 0], ["Sb", "2d", 0.5, 0, 0.5], ["O", "4e", 0.1783, 0.1851, 0.4539], ["O", "4e", 0.2646, 0.7267, 0.4429], ["O", "4e", 0.3714, 0.0385, 0.2718]]}}, "notes_on_the_results": {"notes": ["Through its 8 O, Sr shares faces with 1 Eu and 1 Sb, edges with 4 Sr, 2 Eu and 2 Sb, and corners with 6 Sr, 1 Eu and 1 Sb. Through its 6 O, Eu shares faces with 2 Sr, edges with 4 Sr, and corners with 2 Sr and 6 Sb. Through its 6 O, Sb shares faces with 2 Sr, edges with 4 Sr, and corners with 2 Sr and 6 Eu.", "The formation energy is relative to fcc Sr (ferromagnetic in r²SCAN, unlike the real metal; the moments lower that metal by about 8 meV per Sr atom), distorted bcc Eu (antiferromagnetic in r²SCAN), rhombohedral Sb and O₂ molecules.", "Learned potentials relaxed some other structures of this formula and put them higher, and DFT didn't calculate them, so one may still be lower. The nearest are in space groups Pn-3 and Fm-3m, and are estimated to lie about 20 and 65 meV per atom higher.", "The relaxed crystal is itself among the listed phases, one built by analogy with a form of Sr₂SmSbO₆.", "Its Eu has a moment of about 6 μB, which marks it as trivalent, or nearly so. The real trivalent ion has no moment in its ground state, since its orbital moment, which is left out here, cancels its spin. r²SCAN also puts its one empty majority-spin 4f level at or just above the Fermi level, which closes any real gap or makes it far too narrow.", "The band gap is indirect, from the zone-boundary point k = (0.5, 0, −1) to a point near k = (0.5, 0.4, −1). Both edges of the gap belong to the majority spin. The least direct gap within one spin lies at the zone-boundary point k = (0.5, 0, −1). Here k is in the reciprocal axes of the conventional cell."]}, "run_times": {"relaxation_and_ground_state": ["r²SCAN single point (20 atoms, 36 k-points, spin-polarised): 30 s on 4 vCPUs (AMD EPYC).", "r²SCAN single point, 14 runs (spin-polarised): from 10 s (20 atoms, 64 k-points, light settings) to 71 s (40 atoms, 80 k-points) on 16 vCPUs, summing to 5.9 min.", "r²SCAN relaxation (20 atoms, 72 k-points, spin-polarised, 5 steps): 28 s on 16 vCPUs (AMD EPYC).", "r²SCAN single point with band energies, 4 runs (20 atoms, spin-polarised): from 15 s (36 k-points, bands at 20 k-points) to 45 s (160 k-points, bands at 151 k-points) on 16 vCPUs (AMD EPYC), summing to 1.9 min.", "r²SCAN+SOC single point with band energies (20 atoms, 36 k-points, bands at 20 k-points): 3.4 min on 16 vCPUs (AMD EPYC).", "Together these used 3.1 vCPU-hours."]}}